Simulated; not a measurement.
{"formula": "Cu2ZnGeSe4", "space_group": "I-42m", "property": "formation and cohesive energy", "units": {"formation energy": "eV per atom", "cohesive energy": "eV per atom"}, "notes": ["These energies are for 0 K, without zero-point motion, and without spin–orbit coupling unless their method names it.", "The starting structure is a calculated one from the Materials Project, with 8 atoms in the primitive cell.", "A method without structure_from relaxed the crystal itself. Its time sums all of its runs on this crystal, with any search of magnetic orders. A method with structure_from starts from that ground state, whose runs its time leaves out, and so does one with relaxed_again_from, which then relaxes the crystal by its own method. Runs on elements and free atoms, which many crystals share, are mostly left out too. Machines differ, so like runs' times can differ severalfold. K-points are counted before symmetry."], "calculated": {"the local density approximation": [{"method": "LDA", "program": "our DFT code", "notes": ["Its PAW files were made for PBE, and in tests two programs' LDA formation energies typically differed by 0.01 eV per atom, and by 0.02 in oxides."], "values": {"formation energy": -0.331}, "vCPU_hours": 0.26, "longest_run": "Our DFT code, LDA single point with band energies (8 atoms, 245 k-points, bands at 399 k-points): 29 s on 16 vCPUs (AMD EPYC)"}], "GGAs": [{"method": "AM05", "program": "VASP 6.6.1", "values": {"formation energy": -0.336}}, {"method": "BLYP", "program": "our DFT code", "values": {"formation energy": -0.395}, "vCPU_hours": 0.24, "longest_run": "Our DFT code, BLYP relaxation (8 atoms, 245 k-points, 5 steps): 28 s on 4 vCPUs (AMD EPYC)"}, {"method": "PBE", "program": "VASP 6.6.1", "values": {"formation energy": -0.359}}, {"method": "PBE", "program": "our DFT code", "values": {"formation energy": -0.359}, "vCPU_hours": 0.27, "longest_run": "Our DFT code, PBE single point with band energies (8 atoms, 245 k-points, bands at 392 k-points): 30 s on 16 vCPUs (AMD EPYC)"}, {"method": "PBEsol", "program": "our DFT code", "values": {"formation energy": -0.335}, "vCPU_hours": 0.2, "longest_run": "Our DFT code, PBEsol relaxation (8 atoms, 245 k-points, 5 steps): 22 s on 4 vCPUs (AMD EPYC)"}, {"method": "PBEsol", "program": "VASP 6.6.1", "values": {"formation energy": -0.335}}, {"method": "revPBE", "program": "our DFT code", "values": {"formation energy": -0.33}, "vCPU_hours": 0.22, "longest_run": "Our DFT code, revPBE relaxation (8 atoms, 245 k-points, 6 steps): 28 s on 4 vCPUs (AMD EPYC)"}, {"method": "RPBE", "program": "our DFT code", "values": {"formation energy": -0.324}, "vCPU_hours": 0.4, "longest_run": "Our DFT code, RPBE single point with band energies (8 atoms, 245 k-points, bands at 336 k-points): 59 s on 16 vCPUs (Intel Xeon)"}], "GGAs with dispersion forces": [{"method": "BEEF-vdW", "program": "VASP 6.6.1", "values": {"formation energy": -0.356}}, {"method": "optB86b-vdW", "program": "VASP 6.6.1", "values": {"formation energy": -0.329}}, {"method": "optB88-vdW", "program": "VASP 6.6.1", "values": {"formation energy": -0.355}}, {"method": "PBE+D3", "program": "our DFT code", "values": {"formation energy": -0.304}, "vCPU_hours": 0.37, "longest_run": "Our DFT code, PBE+D3 single point with band energies (8 atoms, 245 k-points, bands at 392 k-points): 50 s on 16 vCPUs (Intel Xeon)"}, {"method": "rev-vdW-DF2", "program": "VASP 6.6.1", "values": {"formation energy": -0.337}}, {"method": "revPBE+D3", "program": "our DFT code", "values": {"formation energy": -0.255}, "vCPU_hours": 0.2, "longest_run": "Our DFT code, revPBE+D3 relaxation (8 atoms, 245 k-points, 5 steps): 24 s on 4 vCPUs (AMD EPYC)"}, {"method": "rVV10", "program": "VASP 6.6.1", "values": {"formation energy": -0.328}}, {"method": "vdW-DF-cx", "program": "VASP 6.6.1", "values": {"formation energy": -0.313}}, {"method": "vdW-DF2", "program": "VASP 6.6.1", "values": {"formation energy": -0.385}}, {"method": "vdW-DF3-opt2", "program": "VASP 6.6.1", "values": {"formation energy": -0.334}}], "meta-GGAs": [{"method": "LAK", "program": "VASP 6.6.1", "values": {"formation energy": -0.469}}, {"method": "MS2", "program": "VASP 6.6.1", "values": {"formation energy": -0.303}}, {"method": "OFR2", "program": "VASP 6.6.1", "notes": ["In our tests this functional took one or more elements, which it isn't run on, to energies that seem too low by over 0.1 eV per atom. A compound could do the same."], "values": {"formation energy": -0.378}}, {"method": "revTPSS", "program": "VASP 6.6.1", "notes": ["In our tests this functional took one or more elements, which it isn't run on, to energies that seem too low by over 0.1 eV per atom. A compound could do the same."], "values": {"formation energy": -0.261}}, {"method": "r²SCAN", "program": "our DFT code", "values": {"formation energy": -0.434, "cohesive energy": 3.34}, "vCPU_hours": 0.14, "longest_run": "Our DFT code, r²SCAN single point with band energies (8 atoms, 245 k-points, bands at 114 k-points): 26 s on 4 vCPUs (AMD EPYC)"}, {"method": "r²SCAN", "program": "VASP 6.6.1", "values": {"formation energy": -0.436, "cohesive energy": 3.34}}, {"method": "r²SCAN", "program": "ABINIT 10.8.3", "values": {"formation energy": -0.431}}, {"method": "r²SCAN+D3", "program": "our DFT code", "values": {"formation energy": -0.412}, "vCPU_hours": 0.15, "longest_run": "Our DFT code, r²SCAN+D3 relaxation (8 atoms, 245 k-points, 6 steps): 32 s on 4 vCPUs (Intel Xeon)"}, {"method": "r²SCAN+D4", "program": "our DFT code", "values": {"formation energy": -0.424}, "vCPU_hours": 0.14, "longest_run": "Our DFT code, r²SCAN+D4 relaxation (8 atoms, 245 k-points, 5 steps): 28 s on 4 vCPUs (AMD EPYC)"}, {"method": "r²SCAN+rVV10", "program": "our DFT code", "values": {"formation energy": -0.42, "cohesive energy": 3.52}, "vCPU_hours": 0.2, "longest_run": "Our DFT code, r²SCAN+rVV10 relaxation (8 atoms, 245 k-points, 5 steps): 22 s on 16 vCPUs (Intel Xeon)"}, {"method": "r²SCAN-L", "program": "VASP 6.6.1", "notes": ["In our tests this functional took one or more elements, which it isn't run on, to energies that seem too low by over 0.1 eV per atom. A compound could do the same."], "values": {"formation energy": -0.392}}, {"method": "SCAN", "program": "VASP 6.6.1", "values": {"formation energy": -0.389}}], "hybrid functionals": [{"method": "B3LYP", "program": "our DFT code", "values": {"formation energy": -0.503}, "vCPU_hours": 2.5, "longest_run": "Our DFT code, B3LYP relaxation (8 atoms, 75 k-points, 5 steps): 2.1 min on 16 vCPUs (Intel Xeon)"}, {"method": "HSE06", "program": "our DFT code", "values": {"formation energy": -0.492}, "vCPU_hours": 1.9, "longest_run": "Our DFT code, HSE06 relaxation (8 atoms, 75 k-points, 4 steps): 1.8 min on 16 vCPUs (AMD EPYC 9R45)"}, {"method": "HSE06+D3", "program": "our DFT code", "values": {"formation energy": -0.444}, "vCPU_hours": 2.3, "longest_run": "Our DFT code, HSE06+D3 single point (8 atoms, 75 k-points, spin-polarised): 3.1 min on 16 vCPUs (Intel Xeon)"}, {"method": "HSEsol", "program": "our DFT code", "values": {"formation energy": -0.491}, "vCPU_hours": 3.7, "longest_run": "Our DFT code, HSEsol relaxation (8 atoms, 75 k-points, 4 steps): 2.5 min on 16 vCPUs (AMD EPYC)"}, {"method": "PBE0", "program": "our DFT code", "values": {"formation energy": -0.498}, "vCPU_hours": 2.7, "longest_run": "Our DFT code, PBE0 single point (8 atoms, 75 k-points, spin-polarised): 4.1 min on 16 vCPUs (Intel Xeon)"}, {"method": "r²SCAN0", "program": "our DFT code", "values": {"formation energy": -0.556}, "vCPU_hours": 2.7, "longest_run": "Our DFT code, r²SCAN0 single point (8 atoms, 75 k-points, spin-polarised): 4.2 min on 16 vCPUs (Intel Xeon)"}, {"method": "r²SCANh", "program": "our DFT code", "values": {"formation energy": -0.484}, "vCPU_hours": 3.1, "longest_run": "Our DFT code, r²SCANh single point (8 atoms, 75 k-points, spin-polarised): 3.0 min on 16 vCPUs (Intel Xeon)"}]}}